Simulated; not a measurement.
{"formula": "BaGdCuTe3", "space_group": "Cmcm", "property": "relaxed structure and formation energy", "method": {"name": "r²SCAN+rVV10", "program": "dft", "known_error": "On compounds with a large volume per atom in our tests, it missed measured formation enthalpies by 0.06 eV per atom and volumes by 1.7% on average. Its competing phases and elements may have used any of our builds. Put on one zero, their energies agreed within 0.13 meV per atom in nine of ten, but about one magnetic run in fifty ended in another state."}, "notes": ["A learned potential took the relaxation's first steps, and DFT finished it. No distortion of lower symmetry was looked for, except any that an order of spins or orbitals brings, so the crystal may be unstable against one.", "The values with spin–orbit coupling rest on a further run, with no atom moved and the spins started along c. All the others leave it out.", "The hull is built from a list of measured and predicted phases of these elements, in the same method. Most of those were relaxed by a learned potential and then loosely by DFT, which in a few left the potential's cell as it was.", "In our tests the cohesive energies of 22 transition metals missed by 0.4 eV per atom on average, and a compound carries its elements' errors in proportion.", "A label such as Te1 counts that element's sites, in the structure's order.", "Without spin–orbit coupling, a narrow gap in r²SCAN+rVV10 of a compound of Sb, Te, Hg or Tl can be too wide as well as too narrow.", "With spin–orbit coupling a gap in r²SCAN+rVV10 is usually too narrow, so it needn't be nearer the real one than the gap without.", "r²SCAN+rVV10 can choose the wrong magnetic order, or give one to a crystal that really has none."], "caution": "Some of these results are doubtful; see the notes after them.", "structure": {"cell": {"a": 4.427, "b": 14.799, "c": 11.428}, "sites": [["Ba", "4c", 0, 0.2513, 0.25], ["Gd", "4a", 0, 0, 0], ["Cu", "4c", 0, 0.5331, 0.25], ["Te", "4c", 0, 0.9306, 0.25], ["Te", "8f", 0, 0.3618, 0.5633]], "relaxed_in": "r²SCAN+rVV10", "before_relaxation": {"source": "a calculated one from the Materials Project", "space_group": "Cmcm", "cell": {"a": 4.463, "b": 14.994, "c": 11.556}, "sites": [["Ba", "4c", 0, 0.2509, 0.25], ["Gd", "4a", 0, 0, 0], ["Cu", "4c", 0, 0.5329, 0.25], ["Te", "4c", 0, 0.932, 0.25], ["Te", "8f", 0, 0.3631, 0.565]]}}, "values": {"formation_energy_eV_per_atom": -1.468, "energy_above_hull_meV_per_atom": 0, "cohesive_energy_eV_per_atom": 4.49, "band_gap_eV": 0.78, "gap_is_direct": false, "least_direct_gap_eV": 1.09, "density_g_per_cm3": 6.57, "volume_Å3_per_atom": 31.2, "magnetic_order": "antiferromagnetic", "kind_of_order_is_decided_in_this_method": false, "net_moment_μB_per_formula_unit": 0.0, "formation_energy_with_spin_orbit_eV_per_atom": -1.46, "band_gap_with_spin_orbit_eV": 0.57, "dimensions_of_bonding": 3, "is_polar": false, "nearest_neighbours_Å": {"Cu–Te": 2.64, "Gd–Te": 3.04, "Ba–Te": 3.46}, "neighbours": {"Ba": "8 Te (2 at 3.46, 4 at 3.50 and 2 at 3.94 Å) and 2 Cu at 3.91 Å", "Gd": "6 Te (2 at 3.04 and 4 at 3.10 Å) [GdTe₆ octahedron]", "Cu": "4 Te (2 at 2.64 and 2 at 2.68 Å) [CuTe₄ tetrahedron]", "Te1": "2 Cu at 2.68 Å (111° apart), 2 Gd at 3.04 Å and 2 Ba at 3.46 Å", "Te2": "1 Cu at 2.64 Å, 2 Gd at 3.10 Å and 3 Ba (2 at 3.50 and 1 at 3.94 Å)"}, "shortest_distances_of_other_pairs_Å": {"Gd–Cu": 3.65}, "lowest_mixture_of_other_formulas": [{"formula": "BaGd2Te4", "space_group": "Pnma", "share_of_atoms": 0.583, "formation_energy_eV_per_atom": -1.817, "structure_is_from": "the Materials Project"}, {"formula": "Cu7Te4", "space_group": "P-3m1", "share_of_atoms": 0.229, "formation_energy_eV_per_atom": -0.071, "structure_is_from": "OQMD"}, {"formula": "BaTe", "space_group": "Fm-3m", "share_of_atoms": 0.167, "formation_energy_eV_per_atom": -2.114, "structure_is_from": "the Materials Project"}, {"formula": "Cu", "share_of_atoms": 0.021}], "energy_above_that_mixture_meV_per_atom": -39}, "notes_on_the_results": {"notes": ["The lowest orders that were compared lie within 1 meV per magnetic atom of each other, so in this method the crystal would order only below about 10 K, if at all, unless other pairs of spins couple more strongly.", "Through its 8 Te, Ba shares faces with 2 Ba, edges with 4 Ba, 6 Gd and 3 Cu, and corners with 4 Gd and 4 Cu. Through its 6 Te, Gd shares edges with 6 Ba, 2 Gd and 4 Cu, and corners with 4 Ba and 2 Gd (Gd–Te–Gd 140°). Through its 4 Te, Cu shares edges with 3 Ba and 4 Gd, and corners with 4 Ba and 2 Cu (Cu–Te–Cu 111°).", "The formation energy is relative to bcc Ba, ferromagnetic hcp Gd, fcc Cu and trigonal Te.", "Another structure of this formula, one built by analogy with a form of BaLaCuTe₃, in space group Pnma, lies 1 meV per atom above the crystal, which counts as a tie, and has nearly the same volume.", "The relaxed crystal is itself among the listed phases, one from the Materials Project, and the Materials Project or the COD lists a sample in its space group.", "The magnetic order is undecided, since the lowest states are too close to rank with confidence.", "The gap depends on the order: in r²SCAN+rVV10 and on the same k-points, another state, with a net moment of 7.0 μB per formula unit, has a gap that is 0.20 eV narrower.", "The band gap is indirect, from Γ to the zone-boundary point k = (0, 1, 0). The least direct gap lies at the zone-boundary point k = (0, 1, 0). Here k is in the reciprocal axes of the conventional cell."]}, "run_times": {"relaxation_and_ground_state": ["r²SCAN+rVV10 single point, 2 runs (12 atoms, spin-polarised): 21 s (24 k-points) and 96 s (160 k-points) on 4 vCPUs (Intel Xeon).", "r²SCAN+rVV10 single point, 13 runs (spin-polarised): from 12 s (12 atoms, 81 k-points, light settings) to 49 s (24 atoms, 40 k-points, light settings) on 16 vCPUs (AMD EPYC), summing to 5.3 min.", "r²SCAN+rVV10 relaxation (12 atoms, 81 k-points, spin-polarised, 5 steps): 76 s on 4 vCPUs (AMD EPYC).", "r²SCAN+rVV10 single point with band energies, 3 runs (12 atoms, 120 k-points, spin-polarised): from 15 s (bands at 23 k-points) to 43 s (bands at 105 k-points) on 16 vCPUs (AMD EPYC), summing to 74 s.", "r²SCAN+rVV10 single point with band energies (12 atoms, 48 k-points, bands at 11 k-points, spin-polarised): 28 s on 4 vCPUs (Intel Xeon 6975P-C).", "r²SCAN+rVV10+SOC single point with band energies, 2 runs (12 atoms, 48 k-points): 5.4 min (bands at 11 k-points) and 8.1 min (with a search for the band edges over many further k-points) on 16 vCPUs (AMD EPYC).", "Together these used 5.6 vCPU-hours."]}}